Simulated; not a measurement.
{"formula": "Ba2LaAlSe5", "space_group": "Cmc2_1", "property": "surface energy and band edges", "of": {"face": "(0 0 1)", "terminations": ["BaSe, with La at 2.04 Å beneath it as cut", "Se, with Ba at 0.95 Å beneath it as cut"]}, "method": {"name": "r²SCAN+rVV10 on a slab", "program": "dft"}, "notes": ["The cut breaks 14.8 Ba–Se (3.32 to 3.51 Å) bonds per nm², for the two new faces together.", "The slab's two sides differ, so its energy and stress are their means, and any pair of numbers is in the order of the terminations.", "The slab is bare and stoichiometric. A learned potential (PET-OMat) chose its cut.", "The remaining notes are on the crystal's structure and ground state.", "The gap in r²SCAN+rVV10 is typically 20 to 30% too narrow, by our tests."], "caution": "Some of these results are doubtful; see the notes after them.", "structure": {"cell": {"a": 4.285, "b": 18.887, "c": 13.505}, "sites": [["Ba", "4a", 0, 0.117, 0], ["Ba", "4a", 0, 0.1254, 0.3498], ["La", "4a", 0, 0.1996, 0.654], ["Al", "4a", 0, 0.4462, 0.2682], ["Se", "4a", 0, 0.0327, 0.6739], ["Se", "4a", 0, 0.2972, 0.0055], ["Se", "4a", 0, 0.3218, 0.3133], ["Se", "4a", 0, 0.3515, 0.6737], ["Se", "4a", 0, 0.4953, 0.9201]], "relaxed_in": "r²SCAN+rVV10", "starting_structure": "a calculated one from the Alexandria database", "slab": {"atoms": 36, "thickness_A": 27.0, "surface_cell": {"a": 4.29, "b": 9.68, "gamma": 77.2}}}, "values": {"mean_surface_energy_J_per_m2": null, "ionisation_energy_eV": null, "electron_affinity_eV": null}, "ground_state": {"method": "r²SCAN+rVV10", "program": "dft", "energy_above_hull_meV_per_atom": 26, "magnetic_order": "none"}, "notes_on_the_results": {"notes": ["As cut, the slab has an electric field inside, from a polar cut or from charge that passes between its sides, and it wasn't relaxed. Another termination of this face needn't have one. Such a field tilts a slab's levels, and makes its energy depend on its thickness. So its figures are unreliable, and none is given as a value."], "on_the_method": {"known_error": "None applies, since it gives no value."}}, "run_times": {"this_property": ["The learned potential PET-OMat, first guess at the structure, which DFT may not use (18 atoms): 9 s on 4 vCPUs (Intel Xeon).", "The learned potential PET-OMat, screening and relaxations of candidate slabs, 4 runs (at most 128 atoms): from 48 s (1 face) to 3.8 min (13 faces) on 16 vCPUs (Intel Xeon), summing to 8.1 min.", "r²SCAN+rVV10 relaxation in a fixed cell, 6 runs (cell with vacuum): from 49 s (54 atoms, 8 k-points, 4 steps) to 2.7 min (144 atoms, 2 k-points, 12 steps) on 16 vCPUs, summing to 11 min.", "r²SCAN+rVV10 single point, 19 runs: from 24 s (36 atoms, 10 k-points, cell with vacuum) to 19 min (72 atoms, 42 k-points, cell with vacuum) on 16 vCPUs, summing to 56 min.", "r²SCAN+rVV10 single point, 6 runs: from 33 s (36 atoms, 3 k-points, cell with vacuum) to 66 s (18 atoms, 48 k-points) on 4 vCPUs (Intel Xeon), summing to 5.2 min.", "r²SCAN+rVV10 single point with band energies, 3 runs (cell with vacuum): from 2.3 min (54 atoms, 10 k-points, bands at 21 k-points) to 22 min (144 atoms, 4 k-points, bands at 9 k-points) on 16 vCPUs (Intel Xeon), summing to 28 min.", "r²SCAN+rVV10 single point with band energies, 2 runs (18 atoms, 20 k-points, bands at 1 k-point): 32 to 35 s each on 4 vCPUs (Intel Xeon).", "HSE06 single point (18 atoms, 20 k-points): 25 s on 32 vCPUs (Intel Xeon).", "HSE06 single point, 3 runs (cell with vacuum): from 64 s (36 atoms, 3 k-points) to 4.3 min (90 atoms, 1 k-point) on 16 vCPUs (Intel Xeon), summing to 7.5 min.", "Together these used 30 vCPU-hours.", "These runs were for 7 cuts of its faces together."]}}